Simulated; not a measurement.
{"material": "Tl(0001) on Si₂N₂O(110) (sinoite structure)", "family": "metal films on covalent crystals", "design": {"metal": "Tl(0001)", "substrate": "Si2N2O(110)"}, "interface": "Tl(0001) on Si₂N₂O(110) (sinoite structure)", "metal_structure": "hcp", "model": "A clean film on a clean face, at 0 K. It is strained to a common cell with at least six of its atoms to a layer, and never to a smaller one or a multiple of that, even where the two lattices match, so it usually meets the face at many different sites. The work of adhesion is the work to part them, or twice the metal's surface energy if that is less. The contact angle follows from it by the Young–Dupré equation.", "method": "r²SCAN+rVV10 with PAW at 450 eV, in the DFT code. The learned potential PET-MAD searched for the face's reconstruction and the film's placing, and DFT relaxed the lowest that it found, with the ceramic's lower half held and the film's outer layers rigid. There is no dipole correction. Each material's crystal and surface energy, and an insulator's band edges, were calculated once beforehand, and aren't among this design's timed runs.", "check_against_measurements": {"summary": "This method failed its check. The work of adhesion was compared with published wetting, mostly read at second hand. Nearly all is of liquid drops, whose works were divided by 0.78, the median ratio of the liquids' measured tensions to the calculated surface energies. On 27 pairs, changes were 0.65 J/m² off, where 0.45 was allowed and predicting none gives 0.61, and the values were 0.7 J/m² too high on average, perhaps because the measured faces were oxidised. Changes of metal on one crystal were 0.44 off, against 0.70, and changes of crystal 0.92, against 0.36. The angle was not scored, and the height and the barrier are unchecked. Only six of the listed crystals were compared, and no film of Sb, Bi or a compound.", "properties": {}}, "work_of_adhesion_J_per_m2": 0.87, "work_to_part_J_per_m2": 0.87, "work_to_part_before_sides_relax_J_per_m2": 1.5, "work_to_part_by_PET_MAD_J_per_m2": 0.62, "given_back_as_sides_relax_J_per_m2": {"film": 0.1, "ceramic": 0.53}, "contact_angle_degrees": 30, "metal_surface_energy_J_per_m2": 0.47, "ceramic_surface_energy_mean_of_both_faces_J_per_m2": 2.17, "first_layer_above_highest_ceramic_atom_angstrom": 2.2, "first_layer_to_nearest_ceramic_atom": {"Tl–N": {"least_angstrom": 2.36, "mean_angstrom": 3.01, "film_atoms": 10, "film_atoms_near_the_least": 4, "near_means_within_angstrom": 0.35}, "Tl–Si": {"least_angstrom": 2.69, "mean_angstrom": 3.11, "film_atoms": 10, "film_atoms_near_the_least": 4, "near_means_within_angstrom": 0.35}, "Tl–O": {"least_angstrom": 2.93, "mean_angstrom": 3.48, "film_atoms": 10, "film_atoms_near_the_least": 2, "near_means_within_angstrom": 0.35}}, "in_the_top_angstrom_of_a_cell_of_the_bare_face": "1 N, 1 Si and 1 O", "area_angstrom2": 101.0, "film_principal_strains": [0.027, -0.0671], "angle_as_laid_between_film_shortest_in_plane_bond_and_face_shortest_repeat_degrees": 8.7, "k_mesh": [4, 2, 1], "electron_barrier_with_HSE06_edges_eV": 4.05, "ceramic_HSE06_gap_on_its_mesh_eV": 6.68, "barrier_range_over_the_middle_atoms_eV": 0.34, "barrier_definition": "The bulk's HSE06 conduction edge, lined up on the electrostatic potential at the slab's middle atoms, less the slab's r²SCAN+rVV10 Fermi level. The range is the span of those atoms' line-ups. That span is between single sites of a thin, relaxed slab, and isn't the mean's error. In 173 test designs the innermost atoms alone moved the mean by at most about 0.25 eV.", "bulk_HSE06_and_r2SCAN_edges_seconds_on_16_CPUs": 11, "crystals": ["Si₂N₂O is indexed in Cmc21, with a = 8.867 Å, b = 5.481 Å, c = 4.845 Å, as DFT relaxed it. It started from the Crystallography Open Database's entry 2000185, which PET-MAD relaxed first."], "structure_relaxed_by_PET_MAD": {"cell_angstrom": [[4.845, 5.212, 0.0], [-9.69, 10.424, 0.0], [0.0, 0.0, 29.773]], "elements": ["N", "N", "N", "N", "Si", "Si", "Si", "Si", "O", "O", "O", "O", "N", "N", "N", "N", "Si", "Si", "Si", "Si", "Si", "Si", "Si", "Si", "N", "N", "N", "N", "O", "O", "O", "O", "Si", "Si", "Si", "Si", "N", "N", "N", "N", "N", "N", "N", "N", "Si", "Si", "Si", "Si", "O", "O", "O", "O", "N", "N", "N", "N", "Si", "Si", "Si", "Si", "Si", "Si", "Si", "Si", "N", "N", "N", "N", "O", "O", "O", "O", "Si", "Si", "Si", "Si", "N", "N", "N", "N", "Tl", "Tl", "Tl", "Tl", "Tl", "Tl", "Tl", "Tl", "Tl", "Tl", "Tl", "Tl", "Tl", "Tl", "Tl", "Tl", "Tl", "Tl", "Tl", "Tl", "Tl", "Tl", "Tl", "Tl", "Tl", "Tl", "Tl", "Tl", "Tl", "Tl", "Tl", "Tl", "Tl", "Tl", "Tl", "Tl", "Tl", "Tl", "Tl", "Tl"], "positions_angstrom": [[-4.111, 8.707, 5.5], [-4.111, 13.919, 5.5], [0.734, 3.495, 5.5], [0.734, 8.707, 5.5], [-2.609, 9.068, 5.913], [-7.454, 9.068, 5.913], [2.236, 3.856, 5.913], [-2.609, 3.856, 5.913], [-2.027, 5.338, 6.029], [-2.027, 10.55, 6.029], [-6.872, 10.55, 6.029], [2.818, 5.338, 6.029], [-1.66, 7.904, 6.653], [-6.505, 7.904, 6.653], [-6.505, 13.117, 6.653], [-1.66, 2.692, 6.653], [0.035, 8.137, 6.9], [-4.81, 8.137, 6.9], [-4.81, 13.349, 6.9], [0.035, 2.925, 6.9], [-2.415, 6.454, 7.186], [-2.415, 11.666, 7.186], [-7.26, 11.666, 7.186], [2.43, 6.454, 7.186], [-4.095, 6.64, 7.472], [-4.095, 11.852, 7.472], [0.75, 1.427, 7.472], [0.75, 6.64, 7.472], [-4.623, 9.217, 8.137], [-4.623, 14.43, 8.137], [0.222, 4.005, 8.137], [0.222, 9.217, 8.137], [-0.002, 5.551, 8.589], [-4.847, 5.551, 8.589], [-4.847, 10.763, 8.589], [-0.002, 0.339, 8.589], [-1.678, 5.931, 8.65], [-1.678, 11.143, 8.65], [-6.523, 11.143, 8.65], [3.167, 5.931, 8.65], [-4.098, 5.763, 10.13], [-4.097, 10.937, 10.136], [-8.942, 10.948, 10.133], [0.749, 5.742, 10.132], [-2.42, 6.146, 10.201], [-2.425, 11.338, 10.196], [-7.267, 11.323, 10.2], [2.422, 6.133, 10.197], [-2.196, 7.678, 10.696], [-7.078, 7.676, 10.629], [-7.038, 12.852, 10.688], [-2.169, 2.444, 10.691], [-1.667, 10.277, 11.338], [-6.514, 10.236, 11.318], [3.163, 5.033, 11.306], [-1.666, 5.049, 11.306], [0.008, 5.238, 11.605], [0.021, 10.466, 11.606], [-4.84, 10.457, 11.614], [-4.846, 15.668, 11.602], [-2.378, 8.78, 11.902], [-7.25, 8.753, 11.85], [2.435, 3.545, 11.857], [-2.384, 3.569, 11.871], [-4.065, 9.039, 12.217], [-4.081, 14.24, 12.18], [0.755, 3.798, 12.19], [0.769, 9.011, 12.124], [-4.45, 6.384, 12.751], [-4.561, 11.63, 12.733], [0.284, 1.17, 12.747], [0.356, 6.37, 12.744], [-0.01, 7.904, 13.19], [-4.881, 7.896, 13.21], [-4.914, 13.157, 13.232], [-0.074, 2.693, 13.236], [-1.631, 8.251, 13.314], [-6.525, 8.17, 13.253], [-6.535, 13.537, 13.32], [-1.689, 3.088, 13.328], [1.652, 8.214, 15.351], [-0.917, 5.398, 15.664], [-4.334, 6.028, 15.758], [-2.117, 8.665, 15.617], [-5.34, 9.204, 15.766], [-8.572, 9.778, 15.465], [-2.711, 11.812, 14.91], [-5.896, 12.338, 16.049], [0.65, 2.519, 15.861], [2.601, 5.04, 14.799], [3.153, 6.866, 17.985], [0.871, 4.244, 18.625], [-2.547, 4.686, 18.72], [-0.137, 7.344, 18.662], [-3.554, 7.806, 18.718], [-6.995, 8.308, 18.471], [-1.107, 10.436, 18.668], [-4.459, 10.948, 18.76], [-7.93, 11.489, 18.744], [-5.486, 14.248, 18.701], [1.58, 7.972, 21.514], [-0.843, 5.366, 21.514], [-4.234, 5.887, 21.514], [-1.812, 8.493, 21.514], [-5.203, 9.014, 21.514], [-8.595, 9.535, 21.514], [-2.781, 11.62, 21.514], [-6.172, 12.141, 21.514], [0.126, 2.238, 21.514], [2.549, 4.844, 21.514], [3.033, 6.755, 24.273], [0.611, 4.149, 24.273], [-2.781, 4.67, 24.273], [-0.358, 7.277, 24.273], [-3.75, 7.798, 24.273], [-7.141, 8.319, 24.273], [-1.327, 10.404, 24.273], [-4.719, 10.925, 24.273], [-8.11, 11.446, 24.273], [-5.688, 14.052, 24.273]]}, "structure_relaxed_by_DFT": {"cell_angstrom": [[4.845, 5.212, 0.0], [-9.69, 10.424, 0.0], [0.0, 0.0, 29.773]], "elements": ["N", "N", "N", "N", "Si", "Si", "Si", "Si", "O", "O", "O", "O", "N", "N", "N", "N", "Si", "Si", "Si", "Si", "Si", "Si", "Si", "Si", "N", "N", "N", "N", "O", "O", "O", "O", "Si", "Si", "Si", "Si", "N", "N", "N", "N", "N", "N", "N", "N", "Si", "Si", "Si", "Si", "O", "O", "O", "O", "N", "N", "N", "N", "Si", "Si", "Si", "Si", "Si", "Si", "Si", "Si", "N", "N", "N", "N", "O", "O", "O", "O", "Si", "Si", "Si", "Si", "N", "N", "N", "N", "Tl", "Tl", "Tl", "Tl", "Tl", "Tl", "Tl", "Tl", "Tl", "Tl", "Tl", "Tl", "Tl", "Tl", "Tl", "Tl", "Tl", "Tl", "Tl", "Tl", "Tl", "Tl", "Tl", "Tl", "Tl", "Tl", "Tl", "Tl", "Tl", "Tl", "Tl", "Tl", "Tl", "Tl", "Tl", "Tl", "Tl", "Tl", "Tl", "Tl"], "positions_angstrom": [[-4.111, 8.707, 5.5], [-4.111, 13.919, 5.5], [0.734, 3.495, 5.5], [0.734, 8.707, 5.5], [-2.609, 9.068, 5.913], [-7.454, 9.068, 5.913], [2.236, 3.856, 5.913], [-2.609, 3.856, 5.913], [-2.027, 5.338, 6.029], [-2.027, 10.55, 6.029], [-6.872, 10.55, 6.029], [2.818, 5.338, 6.029], [-1.66, 7.904, 6.653], [-6.505, 7.904, 6.653], [-6.505, 13.117, 6.653], [-1.66, 2.692, 6.653], [0.035, 8.137, 6.9], [-4.81, 8.137, 6.9], [-4.81, 13.349, 6.9], [0.035, 2.925, 6.9], [-2.415, 6.454, 7.186], [-2.415, 11.666, 7.186], [-7.26, 11.666, 7.186], [2.43, 6.454, 7.186], [-4.095, 6.64, 7.472], [-4.095, 11.852, 7.472], [0.75, 1.427, 7.472], [0.75, 6.64, 7.472], [-4.623, 9.217, 8.137], [-4.623, 14.43, 8.137], [0.222, 4.005, 8.137], [0.222, 9.217, 8.137], [-0.002, 5.551, 8.589], [-4.847, 5.551, 8.589], [-4.847, 10.763, 8.589], [-0.002, 0.339, 8.589], [-1.678, 5.931, 8.65], [-1.678, 11.143, 8.65], [-6.523, 11.143, 8.65], [3.167, 5.931, 8.65], [-4.1, 5.768, 10.13], [-4.101, 10.939, 10.134], [-8.945, 10.955, 10.134], [0.746, 5.744, 10.134], [-2.42, 6.152, 10.201], [-2.429, 11.344, 10.196], [-7.268, 11.334, 10.205], [2.42, 6.137, 10.197], [-2.182, 7.686, 10.677], [-7.067, 7.681, 10.623], [-7.018, 12.859, 10.701], [-2.168, 2.462, 10.642], [-1.672, 10.28, 11.334], [-6.523, 10.238, 11.317], [3.162, 5.044, 11.314], [-1.671, 5.054, 11.305], [0.007, 5.241, 11.609], [0.017, 10.46, 11.601], [-4.846, 10.452, 11.608], [-4.844, 15.672, 11.608], [-2.382, 8.78, 11.884], [-7.261, 8.757, 11.843], [2.438, 3.553, 11.87], [-2.398, 3.564, 11.834], [-4.073, 9.019, 12.187], [-4.091, 14.227, 12.166], [0.752, 3.792, 12.179], [0.756, 8.997, 12.102], [-4.456, 6.361, 12.765], [-4.574, 11.609, 12.737], [0.311, 1.16, 12.759], [0.346, 6.362, 12.762], [-0.008, 7.905, 13.198], [-4.892, 7.881, 13.186], [-4.903, 13.142, 13.242], [-0.077, 2.684, 13.229], [-1.637, 8.249, 13.303], [-6.53, 8.169, 13.248], [-6.524, 13.549, 13.341], [-1.702, 3.047, 13.281], [1.777, 8.214, 15.277], [-0.948, 5.556, 15.789], [-4.39, 5.989, 15.78], [-2.144, 8.738, 15.559], [-5.387, 9.293, 15.63], [-8.652, 9.801, 15.571], [-2.776, 11.96, 15.025], [-6.085, 12.362, 16.011], [0.47, 2.574, 15.86], [2.541, 5.005, 14.871], [3.16, 6.86, 18.052], [0.875, 4.185, 18.572], [-2.568, 4.716, 18.66], [-0.14, 7.314, 18.577], [-3.611, 7.832, 18.6], [-6.991, 8.251, 18.346], [-1.17, 10.369, 18.625], [-4.513, 10.963, 18.65], [-7.927, 11.387, 18.69], [-5.535, 14.201, 18.661], [1.591, 7.988, 21.342], [-0.832, 5.382, 21.342], [-4.223, 5.904, 21.342], [-1.801, 8.51, 21.342], [-5.192, 9.031, 21.342], [-8.584, 9.552, 21.342], [-2.77, 11.637, 21.342], [-6.161, 12.158, 21.342], [0.137, 2.255, 21.342], [2.56, 4.861, 21.342], [3.044, 6.772, 24.1], [0.622, 4.166, 24.1], [-2.77, 4.687, 24.1], [-0.347, 7.294, 24.1], [-3.739, 7.815, 24.1], [-7.13, 8.336, 24.1], [-1.316, 10.421, 24.1], [-4.708, 10.942, 24.1], [-8.099, 11.463, 24.1], [-5.677, 14.069, 24.1]]}, "run_times": ["search of a film's placings with PET-MAD (120 atoms): 72 s on 16 vCPUs (AMD EPYC).", "r²SCAN+rVV10 relaxation of a slab, 5 runs (40 to 120 atoms): 69 to 317 s each on 16 vCPUs (AMD EPYC, Intel Xeon).", "r²SCAN+rVV10 levels of a slab (120 atoms): 139 s on 16 vCPUs (Intel Xeon)."]}